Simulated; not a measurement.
{"formula": "KZn4P3", "space_group": "R-3m", "property": "self-trapping of a carrier as a small polaron", "of": {"carrier": "hole"}, "method": {"name": "r²SCAN supercell at one k-point, searched from several distortions in PBEsol, with the carrier's self-interaction avoided by taking its energy from an orbital of the distorted, neutral cell and its forces from a run with a twentieth of it", "program": "VASP 6.6.1, with our DFT code for the permittivities", "known_error": "In 34 cases in oxides and halides, of which only three were free holes, it agreed with measurement on whether a carrier traps itself."}, "notes": ["A starting distortion around a single atom was calculated for P and Zn, and for no other element. The valence-band top is mixed with Zn's 3d levels, which r²SCAN puts too high. That favours a free hole, so a hole that would trap itself may have been missed.", "Only a few of the crystal's bonds and sites were distorted, so a trap elsewhere isn't ruled out."], "caution": "The crystal's structure or ground state is in some doubt; see the notes after the results.", "values": {"trapping_energy_eV": 0.0}, "structure": {"cell": {"a": 4.015, "c": 34.23}, "sites": [["K", "3a", 0, 0, 0], ["Zn", "6c", 0, 0, 0.1964], ["Zn", "6c", 0, 0, 0.4134], ["P", "3b", 0, 0, 0.5], ["P", "6c", 0, 0, 0.265]], "relaxed_in": "r²SCAN", "starting_structure": "a measured one from the Crystallography Open Database"}, "ground_state": {"method": "r²SCAN", "program": "our DFT code", "energy_above_hull_meV_per_atom": 0, "magnetic_order": "none"}, "notes_on_the_results": {"notes": ["The supercell has 56 atoms, and its images lie 10.6 Å apart. In that cell, at one mean-value k-point, away from Γ, VASP relaxed four starting distortions with PBEsol, in which none bound the hole, and then the likeliest of them with r²SCAN. In r²SCAN, at that k-point, the undistorted cell's highest filled orbital is 62% on P and 36% on Zn, counting only what lies within spheres about the atoms.", "No self-trapped hole was found. From the likeliest starting structure it spread too far to count as localised in both functionals, even when the forces that it exerts on the atoms were artificially increased. So the trapping energy is given as 0. A large polaron, wider than the cell, isn't ruled out.", "The remaining notes are on the crystal's structure and ground state.", "Learned potentials relaxed some other structures of this formula and put them higher, and DFT didn't calculate them, so one may still be lower.", "At its size, the gap in r²SCAN is typically 20 to 40% too narrow, by our tests, and can be under half the real one."]}, "run_times": {"this_property": ["Our DFT code, r²SCAN single point (8 atoms, 100 k-points): 7 s on 4 vCPUs (Intel Xeon).", "Our DFT code, r²SCAN DFPT Γ-point phonons, permittivity and Born charges with their ground state (8 atoms, 169 k-points, 512-point k-mesh for the density and further k-points of its own for the field's response): 2.1 min on 16 vCPUs (Intel Xeon).", "pydefect, finite-size charge corrections: 3 s on 4 vCPUs (AMD EPYC)."]}}